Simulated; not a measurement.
{"formula": "Sr3Pd4Ga4", "space_group": "I-43m", "property": "optical response and colour of a metal", "method": {"name": "r²SCAN", "program": "dft", "known_error": "In our tests on 21 metals, its reflectance near 633 nm missed the measured one by 4 percentage points in the median, but by 19 to 28 in copper, TiN and AuAl₂, and in an earlier test by 38 in VN."}, "notes": ["The spectrum is that of independent particles, without local fields or spin–orbit coupling. The free electrons' damping isn't calculated, but taken as 0.1 eV. The transitions between bands are smeared by 0.1 eV, and their lifetimes, which would smooth peaks and dips, are left out.", "A reflectance is a flat surface's at normal incidence, and the colour is that of its mirror reflection in daylight. They and ε are means over polarisations. The film is free-standing and has that mean ε, and the sunlight is AM1.5G. The sphere is far smaller than the wavelength, and a value for a range is a mean over photon energy. The dip is the lowest clear local minimum from 390 to 750 nm, and its place is only rough.", "The lowest plasmon is taken as the first energy at which ε₁ rises through zero with an ε₂ under 2, or under 5 if that zero is sharp. The strongest peak of energy loss can lie far higher. Over 8 eV ε₁ often grazes zero, so the plasmon can be many eV wide, and another zero could have counted. Its energy hasn't been tested against measurement."], "values": {"unscreened_plasma_energy_of_free_electrons_eV": 2.78, "lowest_plasmon_eV": 10.45, "interband_onset_eV": null, "reflectance_percent": {"450 nm": 50, "550 nm": 42, "633 nm": 65, "650 nm": 67}, "permittivity_at_633_nm": {"ε1": -7.8, "ε2": 7.7}, "dip_in_reflectance": {"wavelength_nm": 520, "reflectance_percent": 38}, "interband_ε2": {"0.5 eV": 81, "0.75 eV": 85, "1 eV": 46, "1.25 eV": 26, "1.5 eV": 21, "2 eV": 7.1, "3 eV": 7.1, "5 eV": 5.9}, "plasmonic_quality_−ε1/ε2_at_633_nm": 1.0, "colour_CIELAB": {"L*": 74, "a*": 18, "b*": -1, "C*": 18}, "sunlight_absorbed_by_an_opaque_piece_percent": 37, "daylight_through_a_10_nm_film_percent": 48, "absorption_of_a_small_sphere_in_water_um2_per_um3": {"400 to 700 nm": 29, "700 to 1350 nm": 4.8}, "mean_interband_ε2_from_800_to_2500_nm": 51}, "structure": {"cell": {"a": 7.861}, "sites": [["Sr", "6b", 0, 0.5, 0.5], ["Pd", "8c", 0.1332, 0.1332, 0.1332], ["Ga", "8c", 0.3128, 0.3128, 0.3128]], "relaxed_in": "r²SCAN", "starting_structure": "a calculated one from the Alexandria database"}, "ground_state": {"method": "r²SCAN", "program": "dft", "energy_above_hull_meV_per_atom": 15, "magnetic_order": "none"}, "notes_on_the_results": {"notes": ["The mean ε₁ first rises through zero at 0.29 eV, but with an ε₂ of 94 that is too damped to count as a plasmon. The lowest zero that is sharp, or has little loss, is the plasmon at 10.45 eV.", "Up to 8 eV, the mean ε₂ of the transitions between bands has local peaks of 91 at 0.6 eV, 11 at 2.7 eV, 6.3 at 4.8 eV and 3.8 at 7.5 eV. It is already over 1 at 0.3 eV, the lowest energy that is looked at, so no onset is given. A clear window, in which it stays under 1 just above the plasmon, is looked for only where the plasmon lies under 5 eV.", "Between 0.5 and 5 eV, a small sphere of it in water absorbs with its most prominent peak at 4.04 eV, where its cross-section for each volume is 70 μm² per μm³ and ε is −0.97 + 4.8i. The sphere's plasmon needs ε₁ near −3.5 and a small ε₂."]}, "run_times": {"this_property": ["r²SCAN single point with independent-particle optics (11 atoms, 7×7×7 k-mesh, 182 bands, k·p interpolation between the k-points): 84 s on 4 vCPUs (AMD EPYC)."]}}